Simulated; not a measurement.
{"formula": "Mo2N", "space_group": "I4_1/amd", "property": "the elastic constants, and the bulk, shear and Young's moduli, in HSE06", "method": {"name": "small strains in HSE06, starting from the crystal as relaxed in HSE06", "program": "dft", "run_in": "HSE06", "as_run": ["There are no elastic constants in HSE06. A strained cell's energy doesn't fit a stress that is linear in the strain, as happens near an instability. That was in r²SCAN at HSE06's lattice, where the cells are first relaxed, so none was run in HSE06."], "in_general": "The crystal is relaxed in HSE06, with D3 dispersion if its ground state is in HSE06+D3 or has layers, chains or molecules, and strained slightly along each independent direction, in its magnetic order. Each cell's atoms are relaxed on a coarse k-mesh, and r²SCAN's change of stress on a fine one corrects for that, except in magnetic, correlated or nearly gapless insulators. The moduli are Hill's means at 0 K. The DFT code relaxes the crystal and each strained cell's atoms, and gives the stresses. Our own scripts combine them and fit the constants."}, "structure": {"origin_choice": 2, "cell": {"a": 4.206, "c": 7.953}, "sites": [["Mo", "8e", 0, 0.25, 0.1357], ["N", "4a", 0, 0.75, 0.125]], "relaxed_in": "HSE06", "starting_structure": "a measured one from the Crystallography Open Database"}, "values": {"bulk_modulus_in_HSE06_in_GPa": null, "shear_modulus_in_HSE06_in_GPa": null, "Young's_modulus_in_HSE06_in_GPa": null}, "notes_on_the_results": {"notes": ["There are no elastic constants in HSE06. A strained cell's energy doesn't fit a stress that is linear in the strain, as happens near an instability. That was in r²SCAN at HSE06's lattice, where the cells are first relaxed, so none was run in HSE06."]}, "run_times": {"this_calculation": ["r²SCAN relaxation in a fixed cell for the elastic constants, 5 runs (6 atoms, 16×16×16 k-mesh): from 12 s (3 steps) to 3.7 min (10 steps) on 16 vCPUs, summing to 7.5 min."]}}